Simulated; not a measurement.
{"formula": "MgCO3", "space_group": "R-3c", "property": "the electronic and static permittivities, Born charges and optical vibrations at Γ", "method": {"name": "the dielectric response, starting from the crystal as relaxed in PBE", "program": "our DFT code", "run_in": "PBE", "as_run": ["Our DFT code calculated the response to a field and the vibrations at Γ by perturbation theory in PBE, for the relaxed crystal."], "by_quantity": ["birefringence: PBE, of the electrons alone, at long wavelengths; in size", "refractive index: PBE, of the electrons alone, at long wavelengths"], "in_general": "Perturbation theory gives the electronic permittivity and, except in most magnets, the Born charges. Where it can't take the ground state's functional, another stands in. Harmonic vibrations give the ions' part. Against measurements, r²SCAN's electronic permittivity was typically 5% off (HSE06's 2%), at worst 31% high or 66% low, and the top frequency 3%. Across 120 crystals, r²SCAN's static permittivity was typically 4% off below 20, and 21% above. Our DFT code gives the electrons' response and force constants. A repeat uses VASP. Our own scripts take slopes where runs give only forces or Berry phases, impose symmetry and sum rules, find the modes, and apply Gonze and Lee's formulas."}, "notes": ["Our DFT code calculated the response to a field and the vibrations at Γ by perturbation theory in PBE, for the relaxed crystal."], "values": {"electronic_permittivity": 2.76, "static_permittivity": 7.3, "refractive_index": 1.662, "birefringence": 0.194, "lowest_optical_vibration_at_Γ_in_cm⁻¹": 199, "highest_vibration_at_Γ_without_the_longitudinal_shift_in_cm⁻¹": 1412, "highest_vibration_at_Γ_with_the_longitudinal_shift_in_cm⁻¹": 1552}, "structure": {"cell": {"a": 4.687, "c": 15.226}, "sites": [["Mg", "6b", 0, 0, 0], ["C", "6a", 0, 0, 0.25], ["O", "18e", 0.276, 0, 0.25]], "relaxed_in": "PBE", "starting_structure": "a measured one from the Crystallography Open Database"}, "notes_on_the_results": {"notes": ["Electronic permittivity ε∞, with the ions held: 2.97 in the plane of a and b and 2.34 along c, with a mean of 2.76. Well below the gap and above the vibrations, the mean gives a refractive index of 1.662, and the birefringence is 0.194, with the lower index for a field along c.", "Born charges in e, as means over directions: Mg +2.26, C +2.17 (principal values +0.44, +3.04 and +3.04), O −1.48 (principal values −2.41, −1.21 and −0.80).", "Static permittivity, with the ions free and the cell held: 7.85 in the plane of a and b and 6.06 along c, with a mean of 7.25. Of the 4.49 that the ions add to the mean, 1.95 comes from the vibration at 331 cm⁻¹ (kinetic energy 58% Mg and 38% O), 0.81 from that at 223 cm⁻¹ (61% O and 37% Mg) and 0.60 from that at 221 cm⁻¹ (84% O and 16% Mg). The polar vibrations' mean frequency, weighted by what each adds and taken over inverse squares, is 291 cm⁻¹.", "Optical vibrations at Γ, without the longitudinal shift, run from 199 to 1412 cm⁻¹, and number 27. The lowest one's kinetic energy is 82% O and 18% C, and the highest one's 75% C and 25% O. With the field that a long polar wave brings, the highest frequency in any direction is 1552 cm⁻¹."]}, "run_times": {"this_calculation": ["Our DFT code, PBE DFPT Γ-point phonons, permittivity and Born charges with their ground state (10 atoms, 108 k-points): 39 s on 4 vCPUs (Intel Xeon)."]}}